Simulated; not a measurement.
{"material": "A free film of tetragonal (P4₂/nmc) HfO2 with (101) faces, 5 layers of cations thick, at its crystal's own lattice, with 6 × (H2O taken up) on each face of the cell", "series": ["A free film of tetragonal (P4₂/nmc) HfO2 with (101) faces, 5 layers of cations thick, at its crystal's own lattice, with both faces ended alike. What changes is the ending.", "A free film of HfO2 with faces that come from the fluorite cube's {111}, 5 layers of cations thick, at its crystal's own lattice, with 6 × (H2O taken up) on each face of the cell. What changes is the phase and its face.", "A free film of tetragonal (P4₂/nmc) HfO2 with (101) faces, 5 layers of cations thick, at its crystal's own lattice, with n × (H2O taken up) on each face of the cell. What changes is the number n.", "A free film of a compound in the phase tetragonal (P4₂/nmc) with (101) faces, 5 layers of cations thick, at its crystal's own lattice, with 6 × (H2O taken up) on each face of the cell. What changes is the compound."], "method": "Plane-wave PAW DFT in VASP 6.6.1, with static nuclei and a 600 eV cutoff, on a neutral periodic film of Hf20O52H24 with 14 Å of vacuum and a dipole correction. It was cut from the crystal's r²SCAN+rVV10 structure (indexed on a cell of 3.565, 3.565 and 5.157 Å at 90.0°, 90.0° and 90.0°), with a face of 7.131 × 7.212 Å at 60.4°. Energies are on a 1×2 k-mesh that is shifted off Γ. Levels are on a 2×2 one with Γ, which can miss a band's edge, and so are HSE06's energies, as differences from r²SCAN+rVV10's. One-shot HSE06 is HSE06's energy and levels on r²SCAN+rVV10's orbitals, without self-consistency. There is no vibrational energy, substrate or electrode. The learned potential PET-MAD, with an electrostatic term of ours, relaxed 2250 arrangements of a face on 3 cuts of the crystal, with the inside held, and then 89 whole films. It also relaxed 1 start made from the forms that like films take at another thickness or strain, in a smaller cell or in a like compound. With steps from PET-MAD, r²SCAN+rVV10 relaxed 6 structures, and this is the lowest that keeps the phase. The others ended +0.06, +0.07, +0.15, +0.15 and +0.16 eV from it. No larger cell was searched, and no other phase unless this film or a like one fell into it. Every atom was free, with no symmetry. The other functionals' values are single points on that structure and on its crystal's. By our own marks, a film keeps its phase if at most a twentieth of its middle layers' bonds break, as few are new, and as vectors they lie within 0.3 Å of the crystal's on average, and keep 40% of the differences between their lengths. A bond that moves by over 1.2 Å counts as broken.", "known_errors": ["r²SCAN+rVV10's adsorption energies of water, with no vibrations, against 10 heats measured on oxides' powders: 39% off on average (our mark is 25%), and 10 are too large in size; the changes between them are 59% off (mark 50%), and 26 of 33 go the right way. This missed our marks.", "r²SCAN+rVV10's adsorption energies of water and ammonia, with no vibrations, against 6 from thermal desorption off single faces of TiO2 and MgO: 24% off on average (our mark is 25%), and 5 are too large in size; the changes between them are 40% off (mark 50%), and 6 of 6 go the right way. This met our marks.", "r²SCAN+rVV10's surface energies with water, against 7 measured on powders: 62% off on average (our mark is 25%), and 0 are too large in size; the changes between them are 92% off (mark 50%), and 13 of 17 go the right way. This missed our marks.", "The crystals' ionisation energies in HSE06, one-shot or self-consistent, against 9 from photoemission on oxides and GaN: 7% off on average (our mark is 10%), and 3 are too large in size; the changes between them are 71% off (mark 50%), and 24 of 27 go the right way. This missed our marks.", "A search with twice the effort, from another seed, found a lower form, by over 0.02 J/m², in 3 of 34 films with an ending or moved ions that keep their phase. The largest gain was 0.09 J/m², or 8% of their mean surface energy.", "The records give the forms so found, but a film with no such start may have missed as much.", "With hydrogen on the faces, the levels depend on which of several nearly tied arrangements is lowest. In 33 of our first 94 watered films with several forms, those within 0.1 eV of each other differed by over 0.5 eV in the vacuum's step, and by up to 1.9 eV, or 30% of an ionisation energy.", "In PBEsol, Quantum ESPRESSO's energies for each area differ from VASP's by 1.1% on average, in 82 of our bare films.", "On average over the 348 of our bare HfO2 films that had both, one-shot HSE06 differs from self-consistent HSE06 by 0.3% in the energy for each area, +0.05 eV (+0.6%) in the ionisation energy and +0.13 eV (+2.5%) in the gap.", "Another code, our DFT code, with its own PAW files, puts the polar, antipolar and tetragonal crystals' r²SCAN+rVV10 energies over the monoclinic's within 2.1 meV per cation of VASP's, and within 3.5%."], "doubts": ["Some of these results are doubtful; see the notes after them."], "thickness_at_the_crystal's_density_nm": 1.47, "r²SCAN+rVV10_phase": "Of the 64 bonds that its middle has as cut, it has broken 0, and it has made 0 new. As vectors they lie 0.04 Å from the crystal's, and have 107% of the differences between their lengths. The coordination there is 6.6. So it keeps its phase.", "energies": {"about": "The film's energy over that of its crystal and the gases, for the area of its two faces, so it's their mean. The cell takes up 12 H2O, as free molecules at 0 K.", "surface_energy_J_per_m2": {"r²SCAN+rVV10": -0.862, "r²SCAN": -0.82, "PBEsol": -0.919, "LDA": -1.473, "one-shot HSE06": -0.592}, "the_compound's_usual_phase": "monoclinic (P2₁/c)", "the_film's_energy_over_that_phase's_crystal_and_the_gases_meV_per_cation": {"r²SCAN+rVV10": -112.8, "r²SCAN": -81.3, "PBEsol": -121.6, "LDA": -296.4, "one-shot HSE06": -9.7}, "its_own_crystal's_part_of_that_meV_per_cation": {"r²SCAN+rVV10": 127.8, "r²SCAN": 147.5, "PBEsol": 134.8, "LDA": 114.6, "one-shot HSE06": 155.5}, "coverage": "13.42 × (H2O taken up) per nm²", "energy_of_the_change_from_the_bare_film_eV": {"for": "each (H2O taken up)", "r²SCAN+rVV10": -1.125, "r²SCAN": -0.993, "PBEsol": -1.005, "LDA": -1.372, "one-shot HSE06": -0.835, "methods_agree_on_the_sign": "yes"}}, "r²SCAN+rVV10_stress": {"about": "The film's stress beyond its crystal's, as the mean of its two faces. It's positive where a face would shrink, and x is along the cell's first axis.", "surface_stress_N_per_m": {"xx": -0.96, "yy": 1.42, "xy": 0.2}}, "levels_eV": {"the_top's_vacuum_over_the_bottom's": {"r²SCAN+rVV10": -0.01, "r²SCAN": -0.01, "PBEsol": -0.01, "LDA": -0.01}, "about_the_edges": "Against the vacuum beside each face. The film's own edges are its last filled and first empty levels, wherever in the film they lie. The crystal's edges are those of the bulk, placed by the mean potential at the middle layers' cations, so they leave out surface states and confinement.", "the_film's_own_edges": {"r²SCAN+rVV10": {"top": {"ionisation_energy": 5.73, "electron_affinity": 0.86}, "bottom": {"ionisation_energy": 5.74, "electron_affinity": 0.87}, "gap": 4.87}, "one-shot HSE06": {"top": {"ionisation_energy": 6.44, "electron_affinity": 0.82}, "bottom": {"ionisation_energy": 6.44, "electron_affinity": 0.83}, "gap": 5.61}}, "the_crystal's_edges": {"r²SCAN+rVV10": {"top": {"ionisation_energy": 5.64, "electron_affinity": 0.46}, "bottom": {"ionisation_energy": 5.64, "electron_affinity": 0.47}, "gap": 5.18}, "one-shot HSE06": {"top": {"ionisation_energy": 6.35, "electron_affinity": 0.0}, "bottom": {"ionisation_energy": 6.35, "electron_affinity": 0.0}, "gap": 6.35}}, "change_in_the_crystal's_ionisation_energy_from_the_bare_film_as_the_faces'_mean": {"r²SCAN+rVV10": -2.04, "one-shot HSE06": -2.03, "methods_agree_on_the_sign": "yes"}}, "r²SCAN+rVV10_structure": {"about": "Coordinations are Hoppe's effective ones, with their weighted bond lengths. An anion's charge is Bader's, with its hydrogens'. A face's anions are those down to 1.2 Å under its outer layer of cations.", "space_group_within_0.05_A": "P-1", "its_cut_leaves_two_like_faces": true, "the_crystal": {"coordination": 6.8, "bond_A": 2.143, "bader_charge_e": 2.68, "anions": ["8 O on 4 cations at 2.21 Å, -1.34 e"]}, "layers_of_cations_from_the_top": {"coordination": [6.0, 6.6, 6.6, 6.6, 6.0], "bond_A": [2.116, 2.138, 2.138, 2.138, 2.116], "bader_charge_e": [2.67, 2.67, 2.67, 2.67, 2.67]}, "spacings_between_them_A": [2.965, 2.949, 2.949, 2.966], "their_changes_from_the_crystal's_percent": [1.1, 0.6, 0.6, 1.1], "each_face's_anions_and_any_foreign_ones_inside": {"top": ["2 O on 3 cations at 2.08 Å, -1.29 e", "4 O on 4 cations at 2.23 Å, -1.33 e", "2 OH on 1 cation at 2.11 Å, -0.69 e", "2 OH on 3 cations at 2.34 Å, -0.71 e", "2 OH2 on 0 cations, -0.00 e", "2 OH2 on 1 cation at 2.50 Å, -0.02 e"], "bottom": ["2 O on 3 cations at 2.08 Å, -1.29 e", "4 O on 4 cations at 2.23 Å, -1.33 e", "2 OH on 1 cation at 2.11 Å, -0.69 e", "2 OH on 3 cations at 2.34 Å, -0.71 e", "2 OH2 on 0 cations, -0.00 e", "2 OH2 on 1 cation at 2.50 Å, -0.02 e"]}, "cell_A": [[7.131, 0.0, 0.0], [3.565, 6.269, 0.0], [0.0, 0.0, 34.8]], "fractional_positions": {"H": "0.3879 0.6897 0.7982; 0.9940 0.6882 0.7879; 0.2495 0.8587 0.7674; 0.7899 0.8536 0.7673; 0.8085 0.4773 0.7506; 0.2892 0.4802 0.7493; 0.2814 0.1493 0.7398; 0.7770 0.1579 0.7391; 0.0579 0.1712 0.7367; 0.5540 0.1763 0.7362; 0.4267 0.6495 0.7265; 0.9287 0.6520 0.7263; 0.4967 0.9990 0.2738; 0.9984 0.0015 0.2735; 0.8712 0.4748 0.2638; 0.3676 0.4798 0.2633; 0.6484 0.4929 0.2610; 0.1440 0.5020 0.2601; 0.1358 0.1707 0.2507; 0.6171 0.1736 0.2495; 0.6352 0.7972 0.2328; 0.1755 0.7925 0.2325; 0.4316 0.9632 0.2121; 0.0365 0.9617 0.2018", "O": "0.2783 0.7216 0.7792; 0.8595 0.7073 0.7777; 0.2153 0.0576 0.7371; 0.7124 0.0651 0.7360; 0.8219 0.3706 0.7322; 0.3184 0.3674 0.7312; 0.4295 0.6515 0.6988; 0.9284 0.6525 0.6983; 0.9578 0.0821 0.6797; 0.4564 0.0818 0.6791; 0.5912 0.3175 0.6529; 0.0887 0.3179 0.6524; 0.6405 0.7225 0.6448; 0.1434 0.7242 0.6448; 0.7707 0.9620 0.6103; 0.2705 0.9624 0.6100; 0.3042 0.3911 0.6011; 0.8029 0.3925 0.6002; 0.9401 0.6214 0.5681; 0.4387 0.6215 0.5679; 0.4775 0.0488 0.5594; 0.9764 0.0487 0.5593; 0.1103 0.2812 0.5254; 0.6098 0.2811 0.5254; 0.6452 0.7106 0.5169; 0.1445 0.7111 0.5167; 0.2808 0.9403 0.4834; 0.7801 0.9406 0.4832; 0.8155 0.3701 0.4747; 0.3151 0.3701 0.4747; 0.4490 0.6025 0.4407; 0.9478 0.6025 0.4407; 0.9864 0.0298 0.4321; 0.4854 0.0299 0.4319; 0.6224 0.2590 0.3997; 0.1212 0.2600 0.3991; 0.1548 0.6888 0.3901; 0.6546 0.6892 0.3898; 0.2817 0.9272 0.3552; 0.7848 0.9285 0.3552; 0.3364 0.3333 0.3476; 0.8344 0.3338 0.3471; 0.9691 0.5695 0.3208; 0.4675 0.5690 0.3204; 0.4968 0.9985 0.3018; 0.9959 0.9996 0.3013; 0.1070 0.2835 0.2687; 0.6034 0.2804 0.2679; 0.7127 0.5858 0.2640; 0.2103 0.5935 0.2627; 0.5661 0.9436 0.2225; 0.1463 0.9298 0.2208", "Hf": "0.7835 0.4311 0.6726; 0.2827 0.4300 0.6716; 0.7737 0.9484 0.6680; 0.2743 0.9460 0.6677; 0.6243 0.7513 0.5856; 0.1240 0.7526 0.5856; 0.1190 0.2607 0.5840; 0.6196 0.2597 0.5839; 0.4640 0.0733 0.5007; 0.9641 0.0729 0.5006; 0.4612 0.5782 0.4995; 0.9612 0.5779 0.4994; 0.8058 0.3915 0.4162; 0.3064 0.3905 0.4161; 0.3013 0.8988 0.4145; 0.8011 0.8998 0.4144; 0.1511 0.7051 0.3324; 0.6519 0.7026 0.3321; 0.1427 0.2211 0.3283; 0.6419 0.2201 0.3275"}}, "notes_on_the_results": {"doubts": ["The bare film that its change counts from is only metastable, 0.09 J/m² over one that has left the phase, in r²SCAN+rVV10.", "Some of its molecules are on no cation, and can turn at little cost, so its levels and the vacuum's step are those of just one of many nearly tied arrangements."]}, "run_times": ["a crystal's r²SCAN+rVV10 relaxation in VASP, with steps from PET-MAD (12 atoms): 264 s on 8 vCPUs (AMD EPYC).", "a search of the faces with the learned potential PET-MAD, 7 runs (60 to 96 atoms): 212 to 2,247 s each on 16 vCPUs (AMD EPYC, Intel Xeon).", "a film's r²SCAN+rVV10 relaxation in VASP, with steps from PET-MAD, 3 runs (60 atoms): 738 to 1,629 s each on 16 vCPUs (AMD EPYC, Intel Xeon).", "a film's r²SCAN+rVV10 relaxation in VASP, with steps from PET-MAD, 7 runs (96 atoms): 700 to 2,122 s each on 32 vCPUs (AMD EPYC, Intel Xeon).", "relaxations with the learned potential PET-MAD, 4 runs (60 to 96 atoms): 65 to 112 s each on 8 vCPUs (AMD EPYC, Intel Xeon).", "a film's single points in VASP, in r²SCAN+rVV10, r²SCAN, PBEsol and the LDA, with Bader's charges by critic2 (96 atoms): 998 s on 32 vCPUs (AMD EPYC).", "a film's one-shot HSE06 single point in VASP, after one in r²SCAN+rVV10 (96 atoms): 1,462 s on 32 vCPUs (AMD EPYC).", "a crystal's single points in VASP, in r²SCAN+rVV10, r²SCAN, PBEsol and the LDA, with Bader's charges by critic2, 2 runs (12 atoms): 244 to 288 s each on 8 vCPUs (AMD EPYC).", "a crystal's one-shot HSE06 single point in VASP, after one in r²SCAN+rVV10, 3 runs (12 atoms): 135 to 234 s each on 8 vCPUs (AMD EPYC).", "a crystal's r²SCAN+rVV10 relaxation in VASP, with steps from PET-MAD (12 atoms): 473 s on 16 vCPUs (AMD EPYC).", "a crystal's single points in VASP, in r²SCAN+rVV10, r²SCAN, PBEsol and the LDA, with Bader's charges by critic2 (12 atoms): 176 s on 16 vCPUs (AMD EPYC).", "a film's single points in VASP, in r²SCAN+rVV10, r²SCAN, PBEsol and the LDA, with Bader's charges by critic2 (60 atoms): 1,176 s on 16 vCPUs (AMD EPYC).", "a film's one-shot HSE06 single point in VASP, after one in r²SCAN+rVV10 (60 atoms): 1,180 s on 16 vCPUs (AMD EPYC).", "a molecule's r²SCAN+rVV10 relaxation in VASP, and its single points in the other functionals (3 atoms): 457 s on 16 vCPUs (AMD EPYC)."]}